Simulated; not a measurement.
{"material": "amorphous GaYO₃ on Si", "family": "amorphous insulators on silicon, germanium and other cubic channels", "design": {"channel": "Si", "host": "Ga", "guest": "Y", "share": 0.5, "nitrogen": 0}, "what": "one periodic stack of amorphous GaYO₃ and Si(001), with two interfaces", "formula": "Ga24Y24O88Si88", "method": "A stack is periodic, with two abrupt interfaces on Si(001), and has no native oxide, interlayer, hydrogen or fixed charge. The insulator has just enough extra anions to take the electrons of the faces' cut bonds. The insulator was melted and quenched between the faces by the learned potential PET-MAD, with every mass set to 25 u, under restraints that keep the channel whole, its back bonds free of anions, the anions apart and the film unpolarised. Then r²SCAN relaxed it for up to about eight steps at one k-point, with the channel's inner planes held, and lined up the two sides by the potentials at their atoms. The insulator's edges are medians over 6 cells of the glass alone, which PET-MAD quenched and r²SCAN relaxed. They are from PBE0 with 1/ε∞ of exact exchange, in one snapshot of PET-MAD's zero-point and 300 K vibrations. The channel's edges are HSE06's at r²SCAN's lattice, with the valence edge raised as spin–orbit coupling raises r²SCAN's. The code is our DFT code, but for the channel's lattice and spin–orbit shift and the glass's ε∞, which are VASP's.", "check_against_measurements": {"summary": "This method failed its check, against internal photoemission from one group on 12 channels and photoemission from seven groups on silicon. Between channels, a change in the insulator's conduction edge over the channel's valence edge was 0.68 eV off (root mean square), where 0.5 was allowed and predicting no change gives 0.70. A change of insulator was 0.69 eV off for electrons, against 0.64, and 0.87 for holes, against 0.92. Without silica, both were about twice as far off as predicting no change. Against internal photoemission, the conduction edges of insulators other than silica lay 0.5 eV too low on silicon, on average, and 0.5 eV too high on germanium. Barriers for holes were 0.7 eV too high on average, and Al₂O₃'s and HfO₂'s on silicon 0.9 to 2.3 eV too high. Nine of the alloy channels weren't compared, SiGe among them. The channel's gap, which the barrier for electrons subtracts, is unchecked, as are the density, the permittivity and the bonds.", "properties": {}}, "caveats": ["The potential feels no long-range field, and it sets where the ions near the interface end up, and so the interface's dipole. Melting eight pairs again in r²SCAN moved their mean barriers by up to 0.7 eV, and the standard errors leave that out.", "A stack has a gap if r²SCAN gives it over 0.3 eV at its one k-point. The others are averaged in, and the mean is unsound if they are the majority.", "By our own rule, a cell is partly crystallised if its cations' strongest Bragg peak is over half a perfect crystal's. Glassy ones have 0.15 to 0.4 of it, and some lie between.", "The hybrid's gaps of these glasses can miss those of real films by about 2 eV either way. Silica's is 9.9 eV against a measured 8.9 (Afanas'ev and Stesmans, 2000)."], "against_photoemission": "This very pair wasn't compared. In the check's Y₂O₃ on Si, the insulator's conduction edge over the channel's valence edge is 0.13 eV below the median of 2 series of measurements (whose values span 0.4 eV), and the barrier for holes is 0.14 eV below the median of 2 series of measurements (whose values span 0.8 eV). This design may miss by another amount.", "this_stack": {"electron_barrier_ev": 1.014, "hole_barrier_ev": 3.292, "r2scan_gap_at_one_k_point_ev": 1.168}, "mean_of_all_stacks": {"electron_barrier_ev": 1.04, "hole_barrier_ev": 3.266, "percent_with_a_gap": 90.0}, "partly_crystallised": false, "strongest_bragg_peak_of_the_cations": 0.203, "mean_atom_of_the_channel_faces": {"bonds_to_insulator_anions": 2.0, "bonds_to_insulator_cations": 0.0, "bonds_along_the_face": 0.0, "share_with_under_four_bonds": 0.0}, "largest_force_left_ev_angstrom": 0.048, "quench_ps": 13.8, "structure_from_learned_potential": {"lattice_angstrom": [[10.88, 0.0, 0.0], [0.0, 10.88, 0.0], [0.0, 0.0, 32.232]], "sites_fractional": [["Si", 0.0211, 0.0107, 0.4185], ["Si", 0.2372, 0.2135, 0.42], ["Si", 0.9793, 0.4783, 0.4231], ["Si", 0.2654, 0.7789, 0.4237], ["Si", 0.4882, 0.9719, 0.4224], ["Si", 0.7772, 0.2662, 0.4271], ["Si", 0.5183, 0.5263, 0.4296], ["Si", 0.7326, 0.7256, 0.4202], ["Si", 0.1279, 0.3705, 0.383], ["Si", 0.3813, 0.1141, 0.3787], ["Si", 0.1293, 0.8736, 0.3767], ["Si", 0.374, 0.6259, 0.3842], ["Si", 0.6246, 0.3748, 0.3869], ["Si", 0.8741, 0.1248, 0.3809], ["Si", 0.6238, 0.8662, 0.3783], ["Si", 0.872, 0.6152, 0.3793], ["Si", 0.0007, 0.2503, 0.3384], ["Si", 0.2514, 0.0001, 0.3355], ["Si", 0.9975, 0.7463, 0.3381], ["Si", 0.2504, 0.4996, 0.3403], ["Si", 0.5026, 0.252, 0.3401], ["Si", 0.7488, 0.9989, 0.3384], ["Si", 0.4956, 0.7447, 0.3375], ["Si", 0.7445, 0.4933, 0.3383], ["Si", 0.125, 0.125, 0.2953], ["Si", 0.375, 0.375, 0.2953], ["Si", 0.125, 0.625, 0.2953], ["Si", 0.375, 0.875, 0.2953], ["Si", 0.625, 0.125, 0.2953], ["Si", 0.875, 0.375, 0.2953], ["Si", 0.625, 0.625, 0.2953], ["Si", 0.875, 0.875, 0.2953], ["Si", 0.0, 0.0, 0.2532], ["Si", 0.25, 0.25, 0.2532], ["Si", 0.0, 0.5, 0.2532], ["Si", 0.25, 0.75, 0.2532], ["Si", 0.5, 0.0, 0.2532], ["Si", 0.75, 0.25, 0.2532], ["Si", 0.5, 0.5, 0.2532], ["Si", 0.75, 0.75, 0.2532], ["Si", 0.125, 0.375, 0.211], ["Si", 0.375, 0.125, 0.211], ["Si", 0.125, 0.875, 0.211], ["Si", 0.375, 0.625, 0.211], ["Si", 0.625, 0.375, 0.211], ["Si", 0.875, 0.125, 0.211], ["Si", 0.625, 0.875, 0.211], ["Si", 0.875, 0.625, 0.211], ["Si", 0.0, 0.25, 0.1688], ["Si", 0.25, 0.0, 0.1688], ["Si", 0.0, 0.75, 0.1688], ["Si", 0.25, 0.5, 0.1688], ["Si", 0.5, 0.25, 0.1688], ["Si", 0.75, 0.0, 0.1688], ["Si", 0.5, 0.75, 0.1688], ["Si", 0.75, 0.5, 0.1688], ["Si", 0.125, 0.125, 0.1266], ["Si", 0.375, 0.375, 0.1266], ["Si", 0.125, 0.625, 0.1266], ["Si", 0.375, 0.875, 0.1266], ["Si", 0.625, 0.125, 0.1266], ["Si", 0.875, 0.375, 0.1266], ["Si", 0.625, 0.625, 0.1266], ["Si", 0.875, 0.875, 0.1266], ["Si", 1.0, 0.0005, 0.0831], ["Si", 0.2495, 0.2494, 0.0823], ["Si", 0.0007, 0.498, 0.085], ["Si", 0.2572, 0.7433, 0.0837], ["Si", 0.4976, 0.003, 0.0836], ["Si", 0.7526, 0.2501, 0.0846], ["Si", 0.5016, 0.4993, 0.0819], ["Si", 0.7512, 0.7499, 0.0838], ["Si", 0.1194, 0.3732, 0.0408], ["Si", 0.3754, 0.1278, 0.0384], ["Si", 0.1307, 0.8711, 0.044], ["Si", 0.379, 0.6194, 0.0361], ["Si", 0.6339, 0.3756, 0.0411], ["Si", 0.8753, 0.1292, 0.0403], ["Si", 0.6284, 0.8798, 0.0422], ["Si", 0.8792, 0.6235, 0.0426], ["Si", 0.9764, 0.2717, 0.9953], ["Si", 0.268, 0.9737, 0.9995], ["Si", 0.0253, 0.7293, 0.0021], ["Si", 0.2203, 0.5133, 0.9969], ["Si", 0.5273, 0.236, 0.9989], ["Si", 0.7296, 0.0267, 0.9987], ["Si", 0.4914, 0.7747, 0.9982], ["Si", 0.7752, 0.4856, 0.9979], ["O", 0.403, 0.4025, 0.5791], ["O", 0.9257, 0.4016, 0.8646], ["Ga", 0.3357, 0.5872, 0.8604], ["Y", 0.1428, 0.7046, 0.6733], ["O", 0.0055, 0.527, 0.7456], ["O", 0.8108, 0.7898, 0.4563], ["O", 0.0169, 0.1297, 0.5353], ["O", 0.8792, 0.3734, 0.4375], ["Y", 0.3916, 0.3218, 0.5148], ["O", 0.1239, 0.6255, 0.9861], ["O", 0.21, 0.3955, 0.5292], ["Y", 0.0072, 0.9952, 0.9394], ["O", 0.659, 0.3777, 0.8448], ["O", 0.7128, 0.2739, 0.723], ["O", 0.5643, 0.0193, 0.4614], ["O", 0.6966, 0.3885, 0.5459], ["O", 0.2896, 0.2578, 0.8967], ["O", 0.4051, 0.0184, 0.6246], ["O", 0.2901, 0.7404, 0.8793], ["Y", 0.2256, 0.4927, 0.5942], ["Ga", 0.395, 0.5025, 0.6909], ["O", 0.5642, 0.6231, 0.8363], ["Ga", 0.0338, 0.2538, 0.5726], ["O", 0.877, 0.3814, 0.9831], ["Ga", 0.5546, 0.2768, 0.7009], ["O", 0.0539, 0.538, 0.6488], ["O", 0.4054, 0.8511, 0.6889], ["Y", 0.1429, 0.8561, 0.8404], ["O", 0.2992, 0.8595, 0.7959], ["O", 0.7523, 0.0855, 0.5477], ["O", 0.5503, 0.7631, 0.9515], ["O", 0.6213, 0.1237, 0.9851], ["Y", 0.0026, 0.7648, 0.4968], ["Y", 0.0912, 0.3519, 0.8955], ["O", 0.5386, 0.9019, 0.7751], ["O", 0.9162, 0.3384, 0.6848], ["O", 0.1264, 0.233, 0.8378], ["O", 0.0123, 0.9402, 0.8808], ["O", 0.9551, 0.1377, 0.6115], ["O", 0.536, 0.2928, 0.645], ["O", 0.2006, 0.14, 0.6578], ["O", 0.5273, 0.9042, 0.8596], ["O", 0.7918, 0.9705, 0.957], ["O", 0.1332, 0.888, 0.5388], ["Y", 0.7554, 0.769, 0.5688], ["Ga", 0.8597, 0.4238, 0.7384], ["O", 0.9815, 0.9602, 0.4636], ["O", 0.143, 0.3147, 0.6086], ["Ga", 0.0722, 0.9665, 0.7349], ["O", 0.4735, 0.4025, 0.7292], ["O", 0.4971, 0.5791, 0.6534], ["Ga", 0.6939, 0.2314, 0.5266], ["O", 0.6202, 0.8892, 0.6075], ["Y", 0.5594, 0.9674, 0.7136], ["Y", 0.7627, 0.7659, 0.9431], ["Y", 0.1535, 0.5034, 0.7964], ["O", 0.9162, 0.2903, 0.7794], ["Ga", 0.0524, 0.0458, 0.6468], ["Y", 0.351, 0.2209, 0.6158], ["O", 0.5347, 0.1929, 0.5366], ["Y", 0.3932, 0.8774, 0.9101], ["O", 0.7972, 0.5526, 0.6992], ["Ga", 0.8187, 0.3732, 0.8238], ["O", 0.3798, 0.8731, 0.4391], ["O", 0.4429, 0.5012, 0.8956], ["O", 0.4907, 0.3122, 0.9581], ["O", 0.2926, 0.4036, 0.66], ["Ga", 0.225, 0.7725, 0.5635], ["Ga", 0.829, 0.1805, 0.6954], ["Y", 0.3874, 0.7347, 0.7553], ["Ga", 0.7436, 0.9246, 0.6465], ["O", 0.2402, 0.4404, 0.9533], ["O", 0.1337, 0.6304, 0.5453], ["Ga", 0.8302, 0.4869, 0.5547], ["O", 0.2924, 0.9967, 0.8659], ["O", 0.5688, 0.6467, 0.7485], ["Y", 0.6457, 0.5267, 0.8894], ["Ga", 0.7141, 0.6847, 0.7232], ["O", 0.3476, 0.5661, 0.8006], ["Ga", 0.9666, 0.6918, 0.7631], ["O", 0.1296, 0.1104, 0.4329], ["O", 0.9634, 0.7945, 0.9621], ["O", 0.2799, 0.614, 0.7131], ["O", 0.145, 0.9045, 0.6509], ["O", 0.8621, 0.6347, 0.5324], ["O", 0.0243, 0.547, 0.4656], ["Ga", 0.3093, 0.1458, 0.7496], ["Y", 0.4673, 0.7594, 0.6263], ["O", 0.6821, 0.8129, 0.6862], ["Y", 0.757, 0.9739, 0.4842], ["O", 0.6193, 0.64, 0.4424], ["O", 0.7921, 0.5156, 0.6109], ["Ga", 0.0842, 0.4896, 0.5147], ["O", 0.5798, 0.6419, 0.5713], ["O", 0.0762, 0.6886, 0.8062], ["O", 0.2379, 0.0063, 0.7249], ["O", 0.7276, 0.5594, 0.9571], ["O", 0.192, 0.4915, 0.8616], ["O", 0.6263, 0.8514, 0.5215], ["Y", 0.5588, 0.4784, 0.7892], ["Ga", 0.2952, 0.9819, 0.6683], ["Y", 0.582, 0.4552, 0.6059], ["O", 0.0225, 0.2135, 0.9514], ["O", 0.9691, 0.3951, 0.5466], ["O", 0.3896, 0.8143, 0.553], ["O", 0.8787, 0.8879, 0.5331], ["O", 0.7166, 0.0635, 0.6775], ["O", 0.0402, 0.8022, 0.7244], ["Ga", 0.9025, 0.0235, 0.568], ["O", 0.3714, 0.1291, 0.8034], ["Ga", 0.3742, 0.3743, 0.9246], ["O", 0.9758, 0.0796, 0.6994], ["Y", 0.126, 0.3199, 0.681], ["Y", 0.6635, 0.7829, 0.8246], ["Ga", 0.2747, 0.1586, 0.852], ["Y", 0.1799, 0.0605, 0.5073], ["Y", 0.5019, 0.0019, 0.5594], ["O", 0.1893, 0.7481, 0.4644], ["O", 0.4512, 0.1423, 0.7165], ["O", 0.466, 0.4951, 0.4761], ["O", 0.8786, 0.9021, 0.6147], ["Ga", 0.0518, 0.1921, 0.7887], ["O", 0.2937, 0.2273, 0.4658], ["O", 0.3119, 0.1329, 0.551], ["O", 0.177, 0.2593, 0.7497], ["Y", 0.5065, 0.6979, 0.513], ["O", 0.2641, 0.6969, 0.6153], ["O", 0.7638, 0.4786, 0.7811], ["O", 0.7465, 0.7128, 0.8823], ["Ga", 0.4211, 0.9592, 0.8175], ["O", 0.8072, 0.7451, 0.7683], ["O", 0.3804, 0.8752, 0.9861], ["O", 0.0517, 0.023, 0.7874], ["O", 0.2098, 0.9925, 0.9541], ["Ga", 0.8918, 0.4989, 0.6553], ["O", 0.7463, 0.2006, 0.4714]]}, "structure_after_r2scan": {"lattice_angstrom": [[10.88, 0.0, 0.0], [0.0, 10.88, 0.0], [0.0, 0.0, 32.232]], "sites_fractional": [["Si", 0.0184, 0.0155, 0.4179], ["Si", 0.2345, 0.2176, 0.4194], ["Si", 0.976, 0.481, 0.4226], ["Si", 0.2637, 0.7806, 0.4237], ["Si", 0.4864, 0.9724, 0.4224], ["Si", 0.7754, 0.2694, 0.427], ["Si", 0.5178, 0.531, 0.429], ["Si", 0.7319, 0.7296, 0.4197], ["Si", 0.1262, 0.3742, 0.383], ["Si", 0.3794, 0.1162, 0.3793], ["Si", 0.1277, 0.8762, 0.3771], ["Si", 0.3723, 0.6277, 0.3842], ["Si", 0.6232, 0.3772, 0.3872], ["Si", 0.8711, 0.1278, 0.3807], ["Si", 0.6224, 0.869, 0.378], ["Si", 0.8709, 0.6181, 0.379], ["Si", 0.0007, 0.2515, 0.3383], ["Si", 0.2514, 0.0006, 0.3356], ["Si", 0.9983, 0.7475, 0.3379], ["Si", 0.2506, 0.5004, 0.3398], ["Si", 0.5024, 0.252, 0.34], ["Si", 0.7485, 0.9994, 0.338], ["Si", 0.4955, 0.7451, 0.3373], ["Si", 0.7446, 0.494, 0.3382], ["Si", 0.125, 0.125, 0.2953], ["Si", 0.375, 0.375, 0.2953], ["Si", 0.125, 0.625, 0.2953], ["Si", 0.375, 0.875, 0.2953], ["Si", 0.625, 0.125, 0.2953], ["Si", 0.875, 0.375, 0.2953], ["Si", 0.625, 0.625, 0.2953], ["Si", 0.875, 0.875, 0.2953], ["Si", 0.0, 0.0, 0.2532], ["Si", 0.25, 0.25, 0.2532], ["Si", 0.0, 0.5, 0.2532], ["Si", 0.25, 0.75, 0.2532], ["Si", 0.5, 0.0, 0.2532], ["Si", 0.75, 0.25, 0.2532], ["Si", 0.5, 0.5, 0.2532], ["Si", 0.75, 0.75, 0.2532], ["Si", 0.125, 0.375, 0.211], ["Si", 0.375, 0.125, 0.211], ["Si", 0.125, 0.875, 0.211], ["Si", 0.375, 0.625, 0.211], ["Si", 0.625, 0.375, 0.211], ["Si", 0.875, 0.125, 0.211], ["Si", 0.625, 0.875, 0.211], ["Si", 0.875, 0.625, 0.211], ["Si", 0.0, 0.25, 0.1688], ["Si", 0.25, 0.0, 0.1688], ["Si", 0.0, 0.75, 0.1688], ["Si", 0.25, 0.5, 0.1688], ["Si", 0.5, 0.25, 0.1688], ["Si", 0.75, 0.0, 0.1688], ["Si", 0.5, 0.75, 0.1688], ["Si", 0.75, 0.5, 0.1688], ["Si", 0.125, 0.125, 0.1266], ["Si", 0.375, 0.375, 0.1266], ["Si", 0.125, 0.625, 0.1266], ["Si", 0.375, 0.875, 0.1266], ["Si", 0.625, 0.125, 0.1266], ["Si", 0.875, 0.375, 0.1266], ["Si", 0.625, 0.625, 0.1266], ["Si", 0.875, 0.875, 0.1266], ["Si", 0.9993, 0.0016, 0.0833], ["Si", 0.2487, 0.2502, 0.0828], ["Si", 0.999, 0.4995, 0.0855], ["Si", 0.256, 0.7446, 0.0837], ["Si", 0.4969, 0.0037, 0.0836], ["Si", 0.7506, 0.2526, 0.0846], ["Si", 0.5003, 0.5007, 0.0821], ["Si", 0.7499, 0.7515, 0.084], ["Si", 0.1176, 0.3744, 0.0419], ["Si", 0.3745, 0.1297, 0.0387], ["Si", 0.1291, 0.8728, 0.0441], ["Si", 0.3775, 0.6215, 0.036], ["Si", 0.6321, 0.3792, 0.0408], ["Si", 0.8747, 0.1312, 0.0407], ["Si", 0.6278, 0.8804, 0.0419], ["Si", 0.878, 0.6265, 0.0433], ["Si", 0.9742, 0.2765, 0.9965], ["Si", 0.2678, 0.976, 0.0004], ["Si", 0.0233, 0.7315, 0.0023], ["Si", 0.2161, 0.5156, 0.9988], ["Si", 0.5256, 0.2384, 0.9993], ["Si", 0.7279, 0.0303, 0.9995], ["Si", 0.4897, 0.7764, 0.998], ["Si", 0.7751, 0.4901, 0.9985], ["O", 0.3996, 0.4149, 0.579], ["O", 0.9549, 0.4345, 0.8527], ["Ga", 0.3312, 0.5989, 0.8612], ["Y", 0.1395, 0.7195, 0.6725], ["O", 0.9907, 0.5357, 0.749], ["O", 0.807, 0.7947, 0.4566], ["O", 0.0045, 0.1395, 0.5363], ["O", 0.8785, 0.3749, 0.4382], ["Y", 0.3847, 0.3312, 0.5147], ["O", 0.1208, 0.6269, 0.986], ["O", 0.2108, 0.4182, 0.5283], ["Y", 0.0055, 0.0029, 0.9424], ["O", 0.669, 0.4, 0.8497], ["O", 0.7103, 0.2849, 0.7215], ["O", 0.5624, 0.0196, 0.4617], ["O", 0.6954, 0.3912, 0.547], ["O", 0.2815, 0.2665, 0.8962], ["O", 0.4, 0.0319, 0.6223], ["O", 0.285, 0.7534, 0.8798], ["Y", 0.221, 0.504, 0.5935], ["Ga", 0.3927, 0.514, 0.6902], ["O", 0.5406, 0.6354, 0.838], ["Ga", 0.0274, 0.2627, 0.5736], ["O", 0.8765, 0.3864, 0.9829], ["Ga", 0.5495, 0.2879, 0.7008], ["O", 0.0492, 0.5497, 0.6511], ["O", 0.4004, 0.8636, 0.6863], ["Y", 0.133, 0.8663, 0.8422], ["O", 0.2855, 0.869, 0.7963], ["O", 0.7407, 0.0889, 0.5491], ["O", 0.5473, 0.7629, 0.9511], ["O", 0.6206, 0.1275, 0.9852], ["Y", 0.9992, 0.7736, 0.4959], ["Y", 0.0909, 0.3602, 0.8979], ["O", 0.5244, 0.9076, 0.7751], ["O", 0.9113, 0.3479, 0.6834], ["O", 0.1232, 0.2512, 0.836], ["O", 0.0096, 0.9575, 0.8829], ["O", 0.9484, 0.1464, 0.6125], ["O", 0.5329, 0.3025, 0.6449], ["O", 0.198, 0.1541, 0.6581], ["O", 0.5174, 0.915, 0.859], ["O", 0.7903, 0.9756, 0.9575], ["O", 0.1332, 0.8999, 0.5366], ["Y", 0.7539, 0.7733, 0.5693], ["Ga", 0.8467, 0.4298, 0.7373], ["O", 0.9757, 0.9668, 0.463], ["O", 0.1354, 0.3281, 0.6091], ["Ga", 0.0684, 0.9763, 0.7358], ["O", 0.4712, 0.4154, 0.7294], ["O", 0.4975, 0.5884, 0.6532], ["Ga", 0.686, 0.2356, 0.5265], ["O", 0.6167, 0.8933, 0.6088], ["Y", 0.5502, 0.9737, 0.7136], ["Y", 0.7612, 0.7738, 0.9435], ["Y", 0.1135, 0.5092, 0.8078], ["O", 0.9072, 0.2999, 0.779], ["Ga", 0.0507, 0.0618, 0.6482], ["Y", 0.3462, 0.2332, 0.6146], ["O", 0.5261, 0.1991, 0.5379], ["Y", 0.386, 0.8897, 0.9106], ["O", 0.7879, 0.5611, 0.6988], ["Ga", 0.8191, 0.3955, 0.8232], ["O", 0.3802, 0.872, 0.4394], ["O", 0.433, 0.5068, 0.8974], ["O", 0.4868, 0.3109, 0.9577], ["O", 0.2901, 0.4161, 0.6591], ["Ga", 0.2221, 0.7832, 0.5616], ["Ga", 0.8244, 0.1891, 0.6938], ["Y", 0.3732, 0.7363, 0.7586], ["Ga", 0.7393, 0.9292, 0.6481], ["O", 0.2347, 0.438, 0.9559], ["O", 0.123, 0.6448, 0.5457], ["Ga", 0.8268, 0.494, 0.5539], ["O", 0.2848, 0.0085, 0.8658], ["O", 0.5601, 0.6563, 0.7516], ["Y", 0.6297, 0.5453, 0.893], ["Ga", 0.7045, 0.6907, 0.7244], ["O", 0.3262, 0.5704, 0.8023], ["Ga", 0.9579, 0.7025, 0.7636], ["O", 0.1266, 0.1151, 0.4328], ["O", 0.9614, 0.7975, 0.9623], ["O", 0.2799, 0.6302, 0.7098], ["O", 0.1399, 0.9183, 0.6499], ["O", 0.8563, 0.6416, 0.5312], ["O", 0.0183, 0.554, 0.4649], ["Ga", 0.3026, 0.1548, 0.7483], ["Y", 0.4615, 0.765, 0.6251], ["O", 0.6768, 0.8212, 0.6884], ["Y", 0.7556, 0.9786, 0.484], ["O", 0.6188, 0.6444, 0.4417], ["O", 0.7899, 0.5298, 0.61], ["Ga", 0.0793, 0.5039, 0.5144], ["O", 0.576, 0.6487, 0.5707], ["O", 0.0561, 0.7023, 0.8099], ["O", 0.2331, 0.0143, 0.7241], ["O", 0.7287, 0.565, 0.9574], ["O", 0.1871, 0.5079, 0.8698], ["O", 0.6262, 0.8572, 0.5225], ["Y", 0.5475, 0.4882, 0.7912], ["Ga", 0.2917, 0.9935, 0.6666], ["Y", 0.5791, 0.4635, 0.6055], ["O", 0.0202, 0.22, 0.952], ["O", 0.9689, 0.4063, 0.5473], ["O", 0.3887, 0.8219, 0.5527], ["O", 0.8769, 0.8953, 0.5339], ["O", 0.712, 0.0703, 0.6781], ["O", 0.0371, 0.8115, 0.7256], ["Ga", 0.8943, 0.031, 0.5692], ["O", 0.3633, 0.1381, 0.8025], ["Ga", 0.368, 0.3781, 0.9262], ["O", 0.97, 0.0883, 0.7], ["Y", 0.1229, 0.3385, 0.6813], ["Y", 0.6495, 0.7914, 0.8242], ["Ga", 0.266, 0.1689, 0.8508], ["Y", 0.1706, 0.0756, 0.5074], ["Y", 0.5097, 0.0064, 0.5601], ["O", 0.1867, 0.7489, 0.4644], ["O", 0.4471, 0.1533, 0.7165], ["O", 0.466, 0.5018, 0.4758], ["O", 0.8717, 0.9077, 0.6151], ["Ga", 0.0459, 0.2052, 0.7874], ["O", 0.2896, 0.2347, 0.4654], ["O", 0.2922, 0.16, 0.5509], ["O", 0.1691, 0.265, 0.7476], ["Y", 0.5058, 0.7055, 0.512], ["O", 0.2588, 0.7074, 0.6139], ["O", 0.7483, 0.4856, 0.7798], ["O", 0.7344, 0.723, 0.8822], ["Ga", 0.4092, 0.9684, 0.8173], ["O", 0.7973, 0.7536, 0.7691], ["O", 0.3805, 0.8789, 0.9863], ["O", 0.0465, 0.0357, 0.7879], ["O", 0.2103, 0.9972, 0.9547], ["Ga", 0.8863, 0.51, 0.6552], ["O", 0.7424, 0.2044, 0.4717]]}, "definitions": "The barrier for holes is the channel's valence edge less the insulator's, and that for electrons is the insulator's conduction edge less the channel's. By our own rule, the glass's valence edge passes over one filled level for every 20 anions, which in oxides usually puts it 0.2 to 0.7 eV under the highest, and with nitrogen can put it further. Its conduction edge passes over up to as many empty levels that are spread over fewer than ten atoms.", "run_times": ["r²SCAN and HSE06 on the channel's crystal in our DFT code (8 atoms): 26 s on 16 vCPUs (Intel Xeon).", "melt, quench and vibrations of the glass with PET-MAD, 6 runs (110 atoms): 2,255 to 2,352 s each on 4 vCPUs (AMD EPYC).", "r²SCAN relaxation of the glass in our DFT code, 6 runs (110 atoms): 158 to 882 s each on 16 vCPUs (AMD EPYC, Intel Xeon).", "levels of the glass in our DFT code, once with HSE06 and twice with dielectric-dependent PBE0, 6 runs (110 atoms): 280 to 1,529 s each on 16 vCPUs (AMD EPYC, Intel Xeon).", "melt and quench of the insulator on the channel with PET-MAD, 10 runs (224 atoms): 629 to 1,837 s each on 16 vCPUs (AMD EPYC, Intel Xeon).", "r²SCAN relaxation of the stack in our DFT code, 10 runs (224 atoms): 100 to 300 s each on 16 vCPUs (AMD EPYC, Intel Xeon)."]}